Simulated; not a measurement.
{"series": "on hydroxylated α-Al₂O₃(0001), with 15.3 bridging OH per nm²: a precursor of Si binds at O–H and loses OEt as EtOH", "what_changes": "the rest of the precursor", "about": "These values are gathered from the members' own records, and the series may have further members that aren't given here. A pair of members is compared in the methods that have both. The methods disagree on it if two put it in opposite orders, each by more than any stated margin, and it's otherwise too close to tell if one is within that margin. Signs are counted likewise. A percentage is null where the mean size is within the margin. Agreement between methods doesn't show that they're right.", "quantities": [{"quantity": "the barrier from the lowest earlier minimum on the surface to the saddle, in eV", "methods_and_checks": ["Plane-wave PAW DFT on slabs in the DFT code, with no zero-point terms. A learned potential proposed the structures, r²SCAN+rVV10 converged them, and any other method is a single point on those. This sort of step missed our check against measurements. Against 4 measured apparent activation energies, of silanes with silica's OH and of water with Al–CH₃, with zero-point terms added, r²SCAN+rVV10 was off by 0.27 eV on average (31% of their mean size), and too low in 2. On the same structures the error was 0.26 eV (30%) in HSE06-D3(BJ), 0.28 eV (33%) in rev-vdW-DF2, 0.48 eV (56%) in RPBE. Of 5 differences over 0.3 eV between those cases, r²SCAN+rVV10 had the right sign in 3, and was off by 0.45 eV (55%) on average. One reference was measured in supercritical CO₂, and one is our slope through two measured rates. No barrier of a metal precursor, or on a nitride, was checked. As a rough test of energies, one molecule's ligand exchanges in r²SCAN+rVV10 released this share of a whole cycle's measured heat, which includes the film's condensation: 72% for Al₂O₃. RPBE has no dispersion term, so can put a state that dispersion binds, as it does a large adsorbed molecule, far too high. The methods' agreement is therefore also counted without it."], "members": [{"member": "Si(OEt)₄", "note": "Its own record lists a doubt.", "r²SCAN+rVV10": 0.88, "HSE06-D3(BJ)": 0.94, "rev-vdW-DF2": 0.86, "RPBE": 1.66, "ωB97M-V": 0.89}, {"member": "SiMe₃(OEt)", "note": "Its own record lists a doubt. Its largest rise ends at a product far above its lowest.", "r²SCAN+rVV10": 1.64, "HSE06-D3(BJ)": 1.63, "rev-vdW-DF2": 1.54, "RPBE": 2.03, "ωB97M-V": 1.73}], "agreement": {"margin": 0.03, "all methods but RPBE": {"on_each_member's_sign": {"agree": 2, "disagree": 0}, "on_each_pair's_order": {"agree": 1, "disagree": 0}}, "all methods": {"on_each_member's_sign": {"agree": 2, "disagree": 0}, "on_each_pair's_order": {"agree": 1, "disagree": 0}}, "HSE06-D3(BJ) against r²SCAN+rVV10": {"on_each_member's_sign": {"agree": 2, "disagree": 0}, "on_each_pair's_order": {"agree": 1, "disagree": 0}, "mean_difference": 0.025, "mean_absolute_difference_as_percent_of_the_mean_size": 2.8, "mean_absolute_difference_in_changes_between_members_as_percent_of_their_mean_size": 9.2}, "rev-vdW-DF2 against r²SCAN+rVV10": {"on_each_member's_sign": {"agree": 2, "disagree": 0}, "on_each_pair's_order": {"agree": 1, "disagree": 0}, "mean_difference": -0.06, "mean_absolute_difference_as_percent_of_the_mean_size": 4.8, "mean_absolute_difference_in_changes_between_members_as_percent_of_their_mean_size": 10.5}, "ωB97M-V against r²SCAN+rVV10": {"on_each_member's_sign": {"agree": 2, "disagree": 0}, "on_each_pair's_order": {"agree": 1, "disagree": 0}, "mean_difference": 0.05, "mean_absolute_difference_as_percent_of_the_mean_size": 4.0, "mean_absolute_difference_in_changes_between_members_as_percent_of_their_mean_size": 10.5}, "RPBE against r²SCAN+rVV10": {"on_each_member's_sign": {"agree": 2, "disagree": 0}, "on_each_pair's_order": {"agree": 1, "disagree": 0}, "mean_difference": 0.585, "mean_absolute_difference_as_percent_of_the_mean_size": 46.4, "mean_absolute_difference_in_changes_between_members_as_percent_of_their_mean_size": 51.3}}}, {"quantity": "the largest rise on the whole way from the reactants to the products, any desorption included, in eV", "methods_and_checks": ["Plane-wave PAW DFT on slabs in the DFT code, with no zero-point terms. A learned potential proposed the structures, r²SCAN+rVV10 converged them, and any other method is a single point on those. This sort of step missed our check against measurements. Against 4 measured apparent activation energies, of silanes with silica's OH and of water with Al–CH₃, with zero-point terms added, r²SCAN+rVV10 was off by 0.27 eV on average (31% of their mean size), and too low in 2. On the same structures the error was 0.26 eV (30%) in HSE06-D3(BJ), 0.28 eV (33%) in rev-vdW-DF2, 0.48 eV (56%) in RPBE. Of 5 differences over 0.3 eV between those cases, r²SCAN+rVV10 had the right sign in 3, and was off by 0.45 eV (55%) on average. One reference was measured in supercritical CO₂, and one is our slope through two measured rates. No barrier of a metal precursor, or on a nitride, was checked. As a rough test of energies, one molecule's ligand exchanges in r²SCAN+rVV10 released this share of a whole cycle's measured heat, which includes the film's condensation: 72% for Al₂O₃. RPBE has no dispersion term, so can put a state that dispersion binds, as it does a large adsorbed molecule, far too high. The methods' agreement is therefore also counted without it."], "members": [{"member": "Si(OEt)₄", "note": "Its own record lists a doubt.", "r²SCAN+rVV10": 0.88, "HSE06-D3(BJ)": 0.94, "rev-vdW-DF2": 0.86, "RPBE": 2.02, "ωB97M-V": 0.89}, {"member": "SiMe₃(OEt)", "note": "Its own record lists a doubt. Its largest rise ends at a product far above its lowest.", "r²SCAN+rVV10": 2.41, "HSE06-D3(BJ)": 2.37, "rev-vdW-DF2": 2.24, "RPBE": 2.33, "ωB97M-V": 2.37}], "agreement": {"margin": 0.03, "all methods but RPBE": {"on_each_member's_sign": {"agree": 2, "disagree": 0}, "on_each_pair's_order": {"agree": 1, "disagree": 0}}, "all methods": {"on_each_member's_sign": {"agree": 2, "disagree": 0}, "on_each_pair's_order": {"agree": 1, "disagree": 0}}, "HSE06-D3(BJ) against r²SCAN+rVV10": {"on_each_member's_sign": {"agree": 2, "disagree": 0}, "on_each_pair's_order": {"agree": 1, "disagree": 0}, "mean_difference": 0.01, "mean_absolute_difference_as_percent_of_the_mean_size": 3.0, "mean_absolute_difference_in_changes_between_members_as_percent_of_their_mean_size": 6.5}, "rev-vdW-DF2 against r²SCAN+rVV10": {"on_each_member's_sign": {"agree": 2, "disagree": 0}, "on_each_pair's_order": {"agree": 1, "disagree": 0}, "mean_difference": -0.095, "mean_absolute_difference_as_percent_of_the_mean_size": 5.8, "mean_absolute_difference_in_changes_between_members_as_percent_of_their_mean_size": 9.8}, "ωB97M-V against r²SCAN+rVV10": {"on_each_member's_sign": {"agree": 2, "disagree": 0}, "on_each_pair's_order": {"agree": 1, "disagree": 0}, "mean_difference": -0.015, "mean_absolute_difference_as_percent_of_the_mean_size": 1.5, "mean_absolute_difference_in_changes_between_members_as_percent_of_their_mean_size": 3.3}, "RPBE against r²SCAN+rVV10": {"on_each_member's_sign": {"agree": 2, "disagree": 0}, "on_each_pair's_order": {"agree": 1, "disagree": 0}, "mean_difference": 0.53, "mean_absolute_difference_as_percent_of_the_mean_size": 37.1, "mean_absolute_difference_in_changes_between_members_as_percent_of_their_mean_size": 79.7}}}, {"quantity": "the saddle's energy from the gas, in eV", "methods_and_checks": ["Plane-wave PAW DFT on slabs in the DFT code, with no zero-point terms. A learned potential proposed the structures, r²SCAN+rVV10 converged them, and any other method is a single point on those. This sort of step missed our check against measurements. Against 4 measured apparent activation energies, of silanes with silica's OH and of water with Al–CH₃, with zero-point terms added, r²SCAN+rVV10 was off by 0.27 eV on average (31% of their mean size), and too low in 2. On the same structures the error was 0.26 eV (30%) in HSE06-D3(BJ), 0.28 eV (33%) in rev-vdW-DF2, 0.48 eV (56%) in RPBE. Of 5 differences over 0.3 eV between those cases, r²SCAN+rVV10 had the right sign in 3, and was off by 0.45 eV (55%) on average. One reference was measured in supercritical CO₂, and one is our slope through two measured rates. No barrier of a metal precursor, or on a nitride, was checked. As a rough test of energies, one molecule's ligand exchanges in r²SCAN+rVV10 released this share of a whole cycle's measured heat, which includes the film's condensation: 72% for Al₂O₃. RPBE has no dispersion term, so can put a state that dispersion binds, as it does a large adsorbed molecule, far too high. The methods' agreement is therefore also counted without it."], "members": [{"member": "Si(OEt)₄", "note": "Its own record lists a doubt.", "r²SCAN+rVV10": -0.19, "HSE06-D3(BJ)": -0.23, "rev-vdW-DF2": -0.09, "RPBE": 2.02, "ωB97M-V": -0.25}, {"member": "SiMe₃(OEt)", "note": "Its own record lists a doubt. Its largest rise ends at a product far above its lowest.", "r²SCAN+rVV10": 0.81, "HSE06-D3(BJ)": 0.72, "rev-vdW-DF2": 0.8, "RPBE": 2.33, "ωB97M-V": 0.84}], "agreement": {"margin": 0.03, "all methods but RPBE": {"on_each_member's_sign": {"agree": 2, "disagree": 0}, "on_each_pair's_order": {"agree": 1, "disagree": 0}}, "all methods": {"on_each_member's_sign": {"agree": 1, "disagree": 1}, "on_each_pair's_order": {"agree": 1, "disagree": 0}}, "HSE06-D3(BJ) against r²SCAN+rVV10": {"on_each_member's_sign": {"agree": 2, "disagree": 0}, "on_each_pair's_order": {"agree": 1, "disagree": 0}, "mean_difference": -0.065, "mean_absolute_difference_as_percent_of_the_mean_size": 13.0, "mean_absolute_difference_in_changes_between_members_as_percent_of_their_mean_size": 5.0}, "rev-vdW-DF2 against r²SCAN+rVV10": {"on_each_member's_sign": {"agree": 2, "disagree": 0}, "on_each_pair's_order": {"agree": 1, "disagree": 0}, "mean_difference": 0.045, "mean_absolute_difference_as_percent_of_the_mean_size": 11.0, "mean_absolute_difference_in_changes_between_members_as_percent_of_their_mean_size": 11.0}, "ωB97M-V against r²SCAN+rVV10": {"on_each_member's_sign": {"agree": 2, "disagree": 0}, "on_each_pair's_order": {"agree": 1, "disagree": 0}, "mean_difference": -0.015, "mean_absolute_difference_as_percent_of_the_mean_size": 9.0, "mean_absolute_difference_in_changes_between_members_as_percent_of_their_mean_size": 9.0}, "RPBE against r²SCAN+rVV10": {"on_each_member's_sign": {"agree": 1, "disagree": 1}, "on_each_pair's_order": {"agree": 1, "disagree": 0}, "mean_difference": 1.86, "mean_absolute_difference_as_percent_of_the_mean_size": 373.0, "mean_absolute_difference_in_changes_between_members_as_percent_of_their_mean_size": 69.0}}}, {"quantity": "the adsorption energy, in eV", "methods_and_checks": ["Plane-wave PAW DFT on slabs in the DFT code, with no zero-point terms. A learned potential proposed the structures, r²SCAN+rVV10 converged them, and any other method is a single point on those. This sort of step missed our check against measurements. Against 4 measured apparent activation energies, of silanes with silica's OH and of water with Al–CH₃, with zero-point terms added, r²SCAN+rVV10 was off by 0.27 eV on average (31% of their mean size), and too low in 2. On the same structures the error was 0.26 eV (30%) in HSE06-D3(BJ), 0.28 eV (33%) in rev-vdW-DF2, 0.48 eV (56%) in RPBE. Of 5 differences over 0.3 eV between those cases, r²SCAN+rVV10 had the right sign in 3, and was off by 0.45 eV (55%) on average. One reference was measured in supercritical CO₂, and one is our slope through two measured rates. No barrier of a metal precursor, or on a nitride, was checked. As a rough test of energies, one molecule's ligand exchanges in r²SCAN+rVV10 released this share of a whole cycle's measured heat, which includes the film's condensation: 72% for Al₂O₃. RPBE has no dispersion term, so can put a state that dispersion binds, as it does a large adsorbed molecule, far too high. The methods' agreement is therefore also counted without it."], "members": [{"member": "Si(OEt)₄", "note": "Its own record lists a doubt.", "r²SCAN+rVV10": -1.07, "HSE06-D3(BJ)": -1.17, "rev-vdW-DF2": -0.95, "RPBE": 0.36, "ωB97M-V": -1.14}, {"member": "SiMe₃(OEt)", "note": "Its own record lists a doubt. Its largest rise ends at a product far above its lowest.", "r²SCAN+rVV10": -0.82, "HSE06-D3(BJ)": -0.91, "rev-vdW-DF2": -0.74, "RPBE": 0.3, "ωB97M-V": -0.88}], "agreement": {"margin": 0.03, "all methods but RPBE": {"on_each_member's_sign": {"agree": 2, "disagree": 0}, "on_each_pair's_order": {"agree": 1, "disagree": 0}}, "all methods": {"on_each_member's_sign": {"agree": 0, "disagree": 2}, "on_each_pair's_order": {"agree": 0, "disagree": 1}}, "HSE06-D3(BJ) against r²SCAN+rVV10": {"on_each_member's_sign": {"agree": 2, "disagree": 0}, "on_each_pair's_order": {"agree": 1, "disagree": 0}, "mean_difference": -0.095, "mean_absolute_difference_as_percent_of_the_mean_size": 10.1, "mean_absolute_difference_in_changes_between_members_as_percent_of_their_mean_size": 4.0}, "rev-vdW-DF2 against r²SCAN+rVV10": {"on_each_member's_sign": {"agree": 2, "disagree": 0}, "on_each_pair's_order": {"agree": 1, "disagree": 0}, "mean_difference": 0.1, "mean_absolute_difference_as_percent_of_the_mean_size": 10.6, "mean_absolute_difference_in_changes_between_members_as_percent_of_their_mean_size": 16.0}, "ωB97M-V against r²SCAN+rVV10": {"on_each_member's_sign": {"agree": 2, "disagree": 0}, "on_each_pair's_order": {"agree": 1, "disagree": 0}, "mean_difference": -0.065, "mean_absolute_difference_as_percent_of_the_mean_size": 6.9, "mean_absolute_difference_in_changes_between_members_as_percent_of_their_mean_size": 4.0}, "RPBE against r²SCAN+rVV10": {"on_each_member's_sign": {"agree": 0, "disagree": 2}, "on_each_pair's_order": {"agree": 0, "disagree": 1}, "mean_difference": 1.27, "mean_absolute_difference_as_percent_of_the_mean_size": 134.9, "mean_absolute_difference_in_changes_between_members_as_percent_of_their_mean_size": 124.0}}}, {"quantity": "the reaction energy, in eV", "methods_and_checks": ["Plane-wave PAW DFT on slabs in the DFT code, with no zero-point terms. A learned potential proposed the structures, r²SCAN+rVV10 converged them, and any other method is a single point on those. This sort of step missed our check against measurements. Against 4 measured apparent activation energies, of silanes with silica's OH and of water with Al–CH₃, with zero-point terms added, r²SCAN+rVV10 was off by 0.27 eV on average (31% of their mean size), and too low in 2. On the same structures the error was 0.26 eV (30%) in HSE06-D3(BJ), 0.28 eV (33%) in rev-vdW-DF2, 0.48 eV (56%) in RPBE. Of 5 differences over 0.3 eV between those cases, r²SCAN+rVV10 had the right sign in 3, and was off by 0.45 eV (55%) on average. One reference was measured in supercritical CO₂, and one is our slope through two measured rates. No barrier of a metal precursor, or on a nitride, was checked. As a rough test of energies, one molecule's ligand exchanges in r²SCAN+rVV10 released this share of a whole cycle's measured heat, which includes the film's condensation: 72% for Al₂O₃. RPBE has no dispersion term, so can put a state that dispersion binds, as it does a large adsorbed molecule, far too high. The methods' agreement is therefore also counted without it."], "members": [{"member": "Si(OEt)₄", "note": "Its own record lists a doubt.", "r²SCAN+rVV10": -0.84, "HSE06-D3(BJ)": -1.02, "rev-vdW-DF2": -0.75, "RPBE": 0.4, "ωB97M-V": -0.93}, {"member": "SiMe₃(OEt)", "note": "Its own record lists a doubt. Its largest rise ends at a product far above its lowest.", "r²SCAN+rVV10": -0.04, "HSE06-D3(BJ)": -0.18, "rev-vdW-DF2": 0.03, "RPBE": 0.81, "ωB97M-V": -0.12}], "agreement": {"margin": 0.03, "all methods but RPBE": {"on_each_member's_sign": {"agree": 1, "disagree": 0, "too_close_to_tell": 1}, "on_each_pair's_order": {"agree": 1, "disagree": 0}}, "all methods": {"on_each_member's_sign": {"agree": 0, "disagree": 2}, "on_each_pair's_order": {"agree": 1, "disagree": 0}}, "HSE06-D3(BJ) against r²SCAN+rVV10": {"on_each_member's_sign": {"agree": 2, "disagree": 0}, "on_each_pair's_order": {"agree": 1, "disagree": 0}, "mean_difference": -0.16, "mean_absolute_difference_as_percent_of_the_mean_size": 36.4, "mean_absolute_difference_in_changes_between_members_as_percent_of_their_mean_size": 5.0}, "rev-vdW-DF2 against r²SCAN+rVV10": {"on_each_member's_sign": {"agree": 1, "disagree": 0, "too_close_to_tell": 1}, "on_each_pair's_order": {"agree": 1, "disagree": 0}, "mean_difference": 0.08, "mean_absolute_difference_as_percent_of_the_mean_size": 18.2, "mean_absolute_difference_in_changes_between_members_as_percent_of_their_mean_size": 2.5}, "ωB97M-V against r²SCAN+rVV10": {"on_each_member's_sign": {"agree": 2, "disagree": 0}, "on_each_pair's_order": {"agree": 1, "disagree": 0}, "mean_difference": -0.085, "mean_absolute_difference_as_percent_of_the_mean_size": 19.3, "mean_absolute_difference_in_changes_between_members_as_percent_of_their_mean_size": 1.3}, "RPBE against r²SCAN+rVV10": {"on_each_member's_sign": {"agree": 0, "disagree": 2}, "on_each_pair's_order": {"agree": 1, "disagree": 0}, "mean_difference": 1.04, "mean_absolute_difference_as_percent_of_the_mean_size": 237.5, "mean_absolute_difference_in_changes_between_members_as_percent_of_their_mean_size": 48.7}}}]}